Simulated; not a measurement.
{"what": "the O 1s, Hf 4f and Ti 2p XPS lines at a defect", "defect": "interstitial O", "place": "2.1 Å from the electrode's outer plane at interface 2", "stack": "monoclinic HfO₂(010) between TiN(001) electrodes", "series": ["XPS lines: Interstitial O, in a stack of monoclinic HfO₂(010) between TiN(001) electrodes, by its depth", "XPS lines: Interstitial O at the interface, for monoclinic HfO₂ between electrodes, by the electrode"], "model": "The clean cell has 288 atoms and an area of 107 Å², with sides of 10.6 and 10.7 Å. It repeats the electrode and the oxide with no vacuum, so it's a shorted capacitor with two interfaces, whose outer planes of metal are 21.5 Å apart. The electrode is 5 atomic planes of rock-salt TiN(001). It's strained by +2.5% and −3.0% in the plane, to fit the oxide, which has r²SCAN's lattice. The oxide has its exact formula, with no further oxygen for the electrode. From interface 1 to 2, its planes of 8 cations have 12, 12, 16, 16, 16, 16, 13 and 11 O atoms before, between and after them. The electrode has drawn O outwards, so that the oxide's outer layers are rebuilt and have O vacancies of their own. The learned potential PET-MAD annealed its faces from 2200 K, with springs that kept the electrode whole and the layers from mixing. r²SCAN took the lowest of 3 such stacks, tried 14 local disturbances on it (none of the last round lowered it by over 0.06 eV), and relaxed its atoms and period. It is one model, and a real interface has many structures. ", "method": "XPS binding energies by ΔSCF in VASP 6.6.1, with plane waves to 420 eV and PAW potentials, in the meta-GGA r²SCAN, the meta-GGA LAK and the GGA PBEsol, each self-consistent. A binding energy is the total energy with one core electron taken from one atom, less the ground state's, with the atoms held. The valence electrons relax about the hole. The hole is spherical and has no spin, and the other core electrons are frozen, so there are no multiplets, spin–orbit splittings, satellites or widths. The structures were relaxed beforehand in our DFT code's r²SCAN. The runs have the one k-point (¼, ¼, 0), 0.2 eV of Gaussian smearing and no spin. The electron goes to the Fermi level, so the cell stays neutral. The hole's periodic images are removed by this study's own model of a Gaussian charge between grounded plates, with the oxide's calculated optical permittivity. The metal's electrons screen the hole, partly on its own atom, whose gain is counted in the bands within about 1 eV of the Fermi level. Holes are made only in the metal and within about 5.5 Å of it, since in so small a cell a further one and its images can pull the oxide's conduction band down to the Fermi level. The defect has the lowest form that a search found near its site, from starts that were built by rule or proposed by learned potentials. It's named as it was built, and its bonds show what it became. Only a few of the added and near atoms have a hole. Most near ones were picked for a bond to an added atom or for the largest change of their potential in our DFT code, so they aren't typical. The Fermi level sets its charge. Its own images are removed by that model too, with the static permittivity and a charge that is fitted to the far atoms' levels. The PAW files are Hf_sv_GW, N, O and Ti_sv. Where mixing didn't settle, a run went on by direct minimisation, and any error from FEXCP is that first try's.", "known_errors": "Against measurements, this study's HSE06 values (r²SCAN's at metals) were off on average by 0.32 eV (28.4%) in 55 shifts of atoms at interfaces or defects (with the right sign in 50 of the 51 of 0.3 eV or more), 0.33 eV (12.1%) in 16 shifts between layers (with the right sign in 16 of the 16 of 0.3 eV or more) and 0.42 eV (42% of a typical shift of 1 eV) in 38 lines counted from another element's or from a metal's Fermi level. Our marks are 25% with nine right signs in ten for each of the first two groups, and 0.5 eV for the third. By those, the first misses. Without GeO₂'s values, whose miss led us to change Ge's PAW file, the first group was 0.29 eV (26.6%) off, and the first misses. 49 more measured values have no calculated one. A measured peak's assignment to a bonding is itself often inferred, and some were measured on another shell, as Ga's and Ge's 3d. Of the shifts in the first two groups, O's 12 were 0.50 eV (32.1%) off. As a test of the frozen core, HSE06's shifts between gas molecules were set against all-electron ΔSCF in PySCF: O 1s was, on average over 15 shifts, 0.02 eV (1%) off; Hf 4f was, on average over 3 shifts, 0.29 eV (21%) too large; Ti 2p was, in one shift, 0.29 eV (7%) too large. The oxide's binding energies include this model's interface dipole, and are probably too high: against 18 measurements, such stacks' barriers for electrons in our DFT code's HSE06 were 0.8 eV off on average (25%) with oxidised interfaces and 1.3 eV (42%) with stoichiometric ones, mostly too low. In r²SCAN, in two stacks on Ru, a 4 × 4 mesh of k-points lowered the metal's line by 0.12 to 0.13 eV, which can be most of a metal atom's shift, and six of the oxide's by up to 0.06 eV (6% of a shift of 1 eV). In four stacks, twice the area moved eight of the oxide's lines by −0.07 to +0.12 eV. It raised most those whose hole draws part of an electron into the oxide, as happens where the barrier is low. ", "notes": ["With the defect, Hf278 lies 2.4 Å from its own site in the clean stack; O281 lies 2.4 Å from its own site in the clean stack; the added O289 has taken the site of O281; 10 bonds beyond the defect's own atoms have formed or broken, so the changes include a rearrangement of the stack.", "The electrode has drawn O outwards, so that the oxide's outer layers are rebuilt and have O vacancies of their own. ", "No value is given where the hole and its periodic images pull an empty level of the oxide down to the Fermi level, and so draw electrons from the metal, which sudden photoemission need not do. That is so in r²SCAN, LAK and PBEsol for Hf254 in the clean stack, Hf156 in the clean stack and Hf253 in the clean stack.", "A hole within 3.5 Å of the metal can take much of an electron from it. Its value is then that of this well-screened state, which lies up to about 1 eV under the poorly screened one, may hold only part of the line's intensity, and doesn't count in a mean line. That is so in r²SCAN, LAK and PBEsol for Hf278 in the clean stack and Hf278 with the defect."], "conventions": "A shift is positive where the binding energy is higher, and counts from a layer's mean line in the clean stack: O 1s and Hf 4f from that of the monoclinic HfO₂(010) and Ti 2p from that of the electrode. A mean line is that of the layer's regular inner atoms, with their mean initial state and the mean screening of up to three of them. In the oxide they are those 3 to 5.5 Å from the metal, which screens them more than it would a thick film, and so unevenly that this zero is uncertain by a few tenths of an eV. A shift's initial-state part is that of the core's Kohn–Sham level in the ground state, and its final-state part is the rest, which comes from how the hole is screened. Each binding energy is calculated as a difference from the same line in a gas, and put on an absolute scale by the measured O 1s at 539.9 eV in H₂O (as given in Huang, J. Chem. Theory Comput., 20, 7990, 2024) and Ti 2p₃/₂ at 465.4 eV in TiCl₄ (as given in Kahk, Faraday Discuss., 236, 364, 2022). A shift uses no measured value. Bader charges are our DFT code's, in r²SCAN, without the hole. Atoms keep their numbers in the clean stack. A depth counts from the plane that divides two layers, which an interface's own atoms can lie on either side of. Added atoms follow the last. A change is an atom's binding energy with the defect, less its own in the clean stack. Places in Å count from the defect's centre, with z across the layers.", "mean_lines_of_the_clean_stack": [{"line": "Ti 2p", "layer": "electrode", "inner_atoms": 12, "of_which_a_hole_counts_in_the_mean": 1, "shift_eV": "the zero", "Ti 2p₃/₂ binding energy from the Fermi level, eV": {"r²SCAN": 455.09, "LAK": 454.97, "PBEsol": 455.52}, "standard_deviation_of_their_initial_state_shifts_in_PBEsol_eV": 0.02}, {"line": "Hf 4f", "layer": "monoclinic HfO₂(010)", "inner_atoms": 9, "of_which_a_hole_counts_in_the_mean": 0, "shift_eV": "the zero", "standard_deviation_of_their_initial_state_shifts_in_PBEsol_eV": 0.33}, {"line": "O 1s", "layer": "monoclinic HfO₂(010)", "inner_atoms": 25, "of_which_a_hole_counts_in_the_mean": 3, "shift_eV": "the zero", "O 1s binding energy from the Fermi level, eV": {"r²SCAN": 531.34, "LAK": 531.37, "PBEsol": 531.31}, "standard_deviation_of_their_initial_state_shifts_in_PBEsol_eV": 0.31, "part of the line that is screening by the other layers, in the continuum model, eV": -0.27}], "the_same_atoms_in_the_clean_stack": [{"atom": "Hf278", "place": "2.7 Å into the monoclinic HfO₂(010) from the electrode's outer plane at interface 2", "bonds_angstrom": {"O288": 1.993, "O281": 2.091, "O266": 2.121, "O261": 2.281, "O258": 2.319, "O270": 2.33, "N2": 2.547}, "bader_charge": 2.65, "Hf 4f binding energy from the Fermi level, less that of gaseous HfF₄ from the vacuum, eV": {"r²SCAN": -8.13, "LAK": -8.02, "PBEsol": -8.15}, "its_gain_of_electrons_with_the_hole_in_r²SCAN": 0.72}, {"atom": "Ti8", "place": "in the electrode's outer plane at interface 2", "bonds_angstrom": {"N26": 2.078, "N4": 2.084, "N1": 2.091, "N5": 2.129, "N2": 2.152, "O281": 2.233}, "bader_charge": 1.88, "Ti 2p shift, eV": {"r²SCAN": 0.12, "LAK": 0.13, "PBEsol": 0.1}, "parts_of_PBEsol's_shift_eV": {"initial_state": 0.12, "final_state": -0.02}, "Ti 2p₃/₂ binding energy from the Fermi level, eV": {"r²SCAN": 455.21, "LAK": 455.1, "PBEsol": 455.62}}, {"atom": "O281", "place": "2.2 Å into the monoclinic HfO₂(010) from the electrode's outer plane at interface 2", "bonds_angstrom": {"Hf278": 2.091, "Hf277": 2.126, "Hf273": 2.14, "Ti8": 2.233}, "bader_charge": -1.37, "O 1s shift, eV": {"r²SCAN": 0.36, "LAK": 0.34, "PBEsol": 0.41}, "parts_of_PBEsol's_shift_eV": {"initial_state": 0.6, "final_state": -0.19}, "O 1s binding energy from the Fermi level, eV": {"r²SCAN": 531.7, "LAK": 531.7, "PBEsol": 531.72}, "its_gain_of_electrons_with_the_hole_in_r²SCAN": 0.0}], "with_the_defect": [{"place": "2.1 Å into the monoclinic HfO₂(010) from the electrode's outer plane at interface 2", "new_bonds_angstrom": {"N1–Hf278": 2.18, "Ti8–O289": 2.16, "Hf253–O281": 2.02, "Hf273–O289": 2.16, "Hf277–O289": 2.2, "Hf278–O284": 2.14, "Hf278–O287": 2.2, "Hf278–O289": 2.1}, "broken_bonds_angstrom": {"N2–Hf278": 3.54, "Ti8–O281": 4.55, "O258–Hf278": 4.27, "O266–Hf278": 3.8, "O270–Hf278": 4.6, "Hf278–O281": 3.71}, "atoms_with_a_hole": [{"atom": "O289", "which": "added", "place": "2.1 Å into the monoclinic HfO₂(010) from the electrode's outer plane at interface 2", "bonds_angstrom": {"Hf278": 2.095, "Hf273": 2.159, "Ti8": 2.163, "Hf277": 2.198}, "bader_charge": -1.37, "O 1s shift, eV": {"r²SCAN": 0.2, "LAK": 0.2, "PBEsol": 0.21}, "parts_of_PBEsol's_shift_eV": {"initial_state": 0.4, "final_state": -0.19}, "O 1s binding energy from the Fermi level, eV": {"r²SCAN": 531.54, "LAK": 531.57, "PBEsol": 531.53}, "its_gain_of_electrons_with_the_hole_in_r²SCAN": 0.0}, {"atom": "Hf278", "which": "bonded to the added O", "place": "2.2 Å into the monoclinic HfO₂(010) from the electrode's outer plane at interface 2", "bonds_angstrom": {"O288": 1.989, "O261": 2.079, "O289": 2.095, "O284": 2.144, "N1": 2.175, "O287": 2.205}, "bader_charge": 2.59, "Hf 4f binding energy from the Fermi level, less that of gaseous HfF₄ from the vacuum, eV": {"r²SCAN": -8.82, "LAK": -8.66, "PBEsol": -8.84}, "its_gain_of_electrons_with_the_hole_in_r²SCAN": 0.55, "change_eV": {"r²SCAN": -0.69, "LAK": -0.64, "PBEsol": -0.69}, "parts_of_PBEsol's_change_eV": {"initial_state": -0.83, "final_state": 0.14}}, {"atom": "Ti8", "which": "bonded to the added O", "place": "in the electrode's outer plane at interface 2", "bonds_angstrom": {"N5": 2.051, "N26": 2.059, "N4": 2.099, "N2": 2.137, "N1": 2.153, "O289": 2.163}, "bader_charge": 1.88, "Ti 2p shift, eV": {"r²SCAN": 0.1, "LAK": 0.1, "PBEsol": 0.08}, "parts_of_PBEsol's_shift_eV": {"initial_state": 0.09, "final_state": -0.01}, "Ti 2p₃/₂ binding energy from the Fermi level, eV": {"r²SCAN": 455.19, "LAK": 455.07, "PBEsol": 455.6}, "change_eV": {"r²SCAN": -0.02, "LAK": -0.03, "PBEsol": -0.02}, "parts_of_PBEsol's_change_eV": {"initial_state": -0.03, "final_state": 0.01}}, {"atom": "O281", "which": "2.5 Å from the defect's centre", "place": "4.3 Å into the monoclinic HfO₂(010) from the electrode's outer plane at interface 2", "bonds_angstrom": {"Hf253": 2.018, "Hf273": 2.062, "Hf277": 2.087}, "bond_angles_degrees": [99, 108, 112], "bader_charge": -1.3, "O 1s shift, eV": {"r²SCAN": -0.42, "LAK": -0.42, "PBEsol": -0.4}, "parts_of_PBEsol's_shift_eV": {"initial_state": -0.52, "final_state": 0.12}, "O 1s binding energy from the Fermi level, eV": {"r²SCAN": 530.92, "LAK": 530.94, "PBEsol": 530.92}, "its_gain_of_electrons_with_the_hole_in_r²SCAN": 0.0, "change_eV": {"r²SCAN": -0.78, "LAK": -0.76, "PBEsol": -0.8}, "parts_of_PBEsol's_change_eV": {"initial_state": -1.12, "final_state": 0.32}}], "near_atoms_angstrom": {"O289": [0.0, 0.0, 0.0], "Hf278": [-0.02, 2.09, -0.14], "Hf273": [-0.63, -1.82, -0.97], "Ti8": [-0.16, 0.04, 2.16], "Hf277": [2.06, -0.21, -0.74], "O281": [0.73, -0.9, -2.2], "O287": [2.15, 1.78, 0.03], "N4": [1.91, -0.3, 2.06], "O269": [1.61, -2.32, -0.14], "O261": [-0.36, 1.93, -2.18], "N5": [-0.47, -1.99, 2.11], "N1": [0.13, 2.17, 2.03], "O270": [-2.43, -1.82, 0.04], "N2": [-2.25, 0.5, 2.11], "O288": [-1.93, 2.58, 0.11], "O258": [-1.87, -1.0, -2.44], "O265": [2.23, 1.33, -2.34]}, "PBEsol's initial-state changes of the near atoms' lines, with no hole, eV": {"Hf278 4f": -0.83, "Hf273 4f": 0.36, "Ti8 2p": -0.03, "Hf277 4f": 0.23, "O281 1s": -1.12, "O287 1s": 0.77, "N4 1s": -0.05, "O269 1s": -0.35, "O261 1s": 0.08, "N5 1s": 0.02, "N1 1s": 0.38, "O270 1s": -0.49, "N2 1s": -0.38, "O288 1s": 0.01, "O258 1s": -0.47, "O265 1s": -0.12}}], "agreement_of_the_functionals_on_the_changes": {"margin": 0.1, "all methods": {"on_each_atom's_sign": {"agree": 2, "disagree": 0, "too_close_to_tell": 1}, "on_each_pair's_order": {"agree": 2, "disagree": 0, "too_close_to_tell": 1}}, "LAK against r²SCAN": {"on_each_atom's_sign": {"agree": 2, "disagree": 0, "too_close_to_tell": 1}, "on_each_pair's_order": {"agree": 2, "disagree": 0, "too_close_to_tell": 1}, "mean_difference": 0.02, "mean_absolute_difference_as_percent_of_the_mean_size": 5.4, "mean_absolute_difference_in_changes_between_atoms_as_percent_of_their_mean_size": 7.9}, "PBEsol against r²SCAN": {"on_each_atom's_sign": {"agree": 2, "disagree": 0, "too_close_to_tell": 1}, "on_each_pair's_order": {"agree": 2, "disagree": 0, "too_close_to_tell": 1}, "mean_difference": -0.00667, "mean_absolute_difference_as_percent_of_the_mean_size": 1.3, "mean_absolute_difference_in_changes_between_atoms_as_percent_of_their_mean_size": 2.6}}, "median minutes for one hole on 32 CPUs, with each functional starting from the last one's orbitals": {"PBEsol": 17.2, "r²SCAN": 14.4, "LAK": 18.4}, "run_times": ["single points of the ground state in VASP, in PBEsol, then r²SCAN, then LAK, 2 runs (288 to 289 atoms): 2,945 to 6,211 s each on 32 vCPUs (AMD EPYC).", "single points with a core hole in VASP, in PBEsol, then r²SCAN, then LAK, 14 runs (288 to 289 atoms): 1,451 to 11,278 s each on 32 vCPUs (AMD EPYC, Intel Xeon)."]}